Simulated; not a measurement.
{"material": "amorphous SiO₂/largely crystalline HfO₂ with an oxide layer of Ho, at 3.6×10¹⁴ cations/cm²", "family": "thinner and thicker dipole layers between amorphous silica and largely crystalline hafnia", "design": {"dopant": "Ho", "codopant": null, "share": 50, "cations": 4}, "added_cations_1e14_per_cm2": {"Ho": 3.63}, "method": "Learned potentials made this structure. NEP89 quenched the two films, and PET-MAD relaxed them, and then, with every mass set to 25 u, melted the middle of the stack at 5000 K, held it at 3200 K for 4.5 ps, cooled it to 1400 K in 9 ps and then to 100 K, and relaxed it. r²SCAN in our DFT code at 500 eV (PAW, Γ point, dipole correction) then relaxed it for up to 12 steps, towards 0.12 eV/Å. Atoms tagged 0 stayed where the potentials put them, and those tagged 2 moved as one body. The undoped stacks' and crystalline oxides' values were calculated beforehand in our DFT code, with the same PAW files. A threshold shift is the vacuum step of a blank, which is the same stack with a layer of HfO₂, less this stack's. The learned potential is poor for open 4f shells, so it melted Y in place of Ho, and only the DFT relaxation tells the two apart. There Ho is trivalent, with its 4f electrons held in the core, so their levels are left out of the gap. The blank's layer has as many cations as this one. What HSE06 adds to the blank is taken from a blank with eight. No cell was tested for whether bonds still join the silica to the hafnia.", "check_against_measurements": "At this dose the method failed its check. With La, Al and Y, mean shifts from the blank were 0.165 V off, where predicting no shift gives 0.166, though the three came out in the measured order. From the stack with no layer, which wasn't the check's zero, they were 0.05 V off. The measured values were interpolated or scaled from other doses, and the other elements and quantities are unchecked at this one. No measured shift was compared for Ho.", "limits": "There is no silicon channel, gate metal or fixed charge, and the layer was put at the interface by hand. The potentials have no explicit long-range electrostatics. PET-MAD's energies favour large dipoles more than r²SCAN's do, so it probably exaggerates differences between layers. The slab's free faces can set its gap. The melt's height is fixed by an assumed volume for each oxide, which the added thickness mostly repeats.", "note": "This is one small glass. Its step scatters from glass to glass by 0.6 to 1.2 V, depending on the layer, so only the mean of many is a prediction. A state's shares are as our DFT code divides it among the atoms, and another division would give other shares.", "caution": "Some of these results are doubtful; see the notes after them.", "zero_of_the_shifts": "The blank only adds HfO₂ to HfO₂, which should shift nothing, yet its vacuum step lies 0.21 ± 0.05 V from that of the stack with no layer, for an unknown cause. So the zero of these shifts is unsure by about that much, and those from the blank were mostly more negative than the measured ones. This layer's mean shift is negative from the blank and positive from the stack with no layer, so the calculation doesn't show which way it moves a threshold.", "threshold_shift_of_all_cells_V": {"mean": -0.063, "standard_error": 0.062, "cells": 128, "mean_from_the_stack_with_no_layer": 0.15}, "r2SCAN": {"vacuum_step_hafnia_less_silica_eV": -1.613, "slab_gap_eV": 4.013, "highest_filled_state_shares": {"O": 0.94, "Si": 0.0, "Hf": 0.04, "Ho": 0.01}, "lowest_empty_state_shares": {"O": 0.39, "Si": 0.0, "Hf": 0.6, "Ho": 0.0}, "threshold_shift_V": 0.425, "largest_force_left_eV_per_angstrom": 0.627, "dopants": {"Ho": {"effective_coordination_number": 5.12, "oxygen_bond_angstrom": 2.219, "share_of_its_oxygens_on_Si": 0.53, "share_of_its_oxygens_on_Hf": 0.65}}, "Si_O_Si_bridges": 40, "oxygens_on_one_Si": 16, "O_O_bonds": 0}, "structure_from_the_learned_potentials": {"cell_angstrom": [10.5, 10.5, 28.0], "elements": "O O O O O O Si O O O O O Si Si O O Si O O Si O O Si Si O O O Si O Si Si O O O O O Si O O O Si O O Si Si Si O Si Si Si Si Si O O Si Si O O O O O Si O O Si O O O O O O O Hf O Hf Hf O Hf Hf Hf O Hf O O O O O O O Hf Hf O Hf Hf O O O O Hf O O O Hf O O O O Hf O O O O O Hf O O O Hf Hf Hf O Hf O O O Hf Hf O O O O O O O O O O Hf Hf O O O Hf O O O O Ho Ho O O O Ho Ho", "tags": "1101110100001111010000111111010101100110101000101111100111111001100000012111212122221221212121112122112121121112211121111222212211221222212111221111111111", "positions_angstrom": [[6.183, 4.139, 13.804], [8.595, 2.076, 14.331], [5.738, 10.232, 6.408], [3.201, 7.748, 14.381], [3.156, 4.77, 13.337], [4.726, 1.221, 10.552], [6.43, 6.566, 7.636], [0.007, 5.897, 11.9], [1.25, 0.537, 7.521], [0.655, 1.933, 5.4], [3.642, 8.702, 6.846], [6.142, 5.999, 9.158], [6.028, 3.59, 12.293], [5.099, 6.842, 10.142], [10.049, 1.308, 9.2], [0.288, 7.263, 16.894], [0.728, 7.141, 8.037], [2.245, 1.821, 9.562], [9.621, 7.134, 5.49], [8.644, 1.46, 8.375], [10.139, 5.967, 7.794], [3.02, 0.403, 5.728], [3.408, 4.747, 11.759], [9.51, 1.901, 12.975], [7.666, 9.715, 12.222], [5.114, 9.948, 12.471], [9.711, 8.478, 11.36], [8.756, 5.685, 17.999], [0.461, 9.756, 5.295], [4.072, 7.72, 15.684], [0.999, 1.764, 8.557], [4.169, 6.09, 11.243], [2.16, 6.698, 7.384], [0.864, 7.263, 9.691], [7.202, 4.106, 11.301], [4.944, 6.432, 6.922], [1.363, 0.512, 5.904], [7.794, 2.56, 9.225], [10.024, 0.322, 12.893], [7.773, 0.113, 8.149], [3.412, 0.641, 9.759], [8.379, 9.39, 5.978], [4.608, 3.681, 11.524], [7.14, 9.61, 7.036], [4.124, 10.233, 6.785], [3.674, 7.267, 7.557], [3.432, 1.267, 12.918], [10.28, 2.947, 6.385], [0.426, 7.386, 11.261], [6.294, 8.833, 12.212], [9.212, 9.397, 12.607], [8.348, 3.183, 10.6], [0.1, 3.184, 12.771], [0.056, 8.493, 7.441], [9.87, 8.713, 5.989], [4.811, 1.075, 12.162], [1.947, 4.362, 11.108], [1.425, 7.928, 12.42], [6.103, 1.965, 12.671], [7.085, 9.335, 16.706], [9.319, 8.496, 14.002], [9.252, 5.818, 6.438], [8.962, 2.128, 6.923], [5.945, 8.028, 10.849], [0.365, 4.332, 11.564], [9.746, 4.379, 5.794], [3.961, 7.389, 9.152], [6.796, 8.162, 7.699], [7.65, 5.815, 6.843], [4.055, 0.388, 8.279], [0.745, 3.134, 7.701], [2.785, 9.95, 10.614], [5.292, 6.692, 21.175], [1.367, 5.366, 15.392], [2.541, 3.852, 14.921], [0.12, 2.961, 18.617], [5.292, 2.808, 22.648], [7.094, 8.284, 18.534], [3.542, 4.104, 22.278], [1.628, 0.544, 16.353], [1.792, 2.808, 22.65], [7.044, 9.355, 22.276], [0.042, 0.325, 20.89], [7.042, 2.854, 20.694], [0.06, 1.83, 17.033], [5.295, 8.06, 22.646], [5.292, 0.0, 22.7], [1.804, 7.009, 19.046], [3.54, 2.853, 20.693], [6.718, 2.54, 14.967], [3.542, 9.354, 22.276], [7.726, 6.516, 17.011], [7.04, 4.104, 22.278], [3.468, 2.8, 18.531], [4.187, 9.14, 16.483], [3.63, 4.212, 16.617], [3.542, 0.326, 20.886], [5.45, 1.079, 15.176], [8.79, 6.69, 21.176], [0.046, 8.105, 20.689], [8.976, 6.91, 19.059], [8.773, 1.898, 19.021], [0.043, 9.352, 22.277], [1.74, 1.742, 19.106], [3.544, 5.577, 20.889], [5.382, 9.422, 18.727], [7.028, 1.595, 17.001], [1.792, 6.69, 21.174], [7.988, 4.524, 18.752], [1.864, 4.152, 18.561], [5.452, 6.872, 15.735], [8.793, 8.059, 22.647], [8.792, 0.001, 22.705], [6.854, 2.936, 18.552], [8.8, 9.391, 18.793], [0.037, 9.758, 16.826], [0.043, 2.852, 20.696], [5.305, 0.338, 17.039], [0.219, 8.529, 18.469], [5.286, 5.376, 17.205], [6.507, 3.953, 16.535], [5.294, 1.441, 21.175], [3.544, 8.103, 20.691], [1.792, 5.25, 22.701], [5.292, 5.25, 22.702], [1.56, 5.742, 17.369], [1.792, 1.44, 21.177], [8.794, 2.81, 22.651], [2.058, 9.506, 18.311], [5.104, 4.113, 18.778], [8.789, 5.25, 22.704], [7.041, 5.576, 20.888], [10.12, 4.855, 17.618], [7.046, 8.105, 20.69], [1.792, 8.059, 22.645], [7.045, 0.328, 20.888], [1.793, 10.5, 22.703], [3.615, 8.337, 18.574], [0.041, 4.104, 22.28], [1.697, 9.832, 14.789], [5.427, 6.841, 18.786], [5.26, 1.59, 18.95], [8.794, 1.442, 21.179], [0.04, 5.576, 20.89], [3.472, 1.273, 17.139], [9.777, 3.952, 10.408], [1.74, 2.137, 15.144], [2.806, 9.655, 12.777], [8.845, 0.445, 17.27], [6.327, 7.834, 13.441], [8.595, 1.99, 11.655], [3.334, 6.886, 16.987], [7.474, 7.802, 15.149], [0.927, 7.781, 14.679]]}, "structure_after_r2SCAN": {"cell_angstrom": [10.5, 10.5, 28.0], "elements": "O O O O O O Si O O O O O Si Si O O Si O O Si O O Si Si O O O Si O Si Si O O O O O Si O O O Si O O Si Si Si O Si Si Si Si Si O O Si Si O O O O O Si O O Si O O O O O O O Hf O Hf Hf O Hf Hf Hf O Hf O O O O O O O Hf Hf O Hf Hf O O O O Hf O O O Hf O O O O Hf O O O O O Hf O O O Hf Hf Hf O Hf O O O Hf Hf O O O O O O O O O O Hf Hf O O O Hf O O O O Ho Ho O O O Ho Ho", "tags": "1101110100001111010000111111010101100110101000101111100111111001100000012111212122221221212121112122112121121112211121111222212211221222212111221111111111", "positions_angstrom": [[6.656, 3.983, 13.807], [8.896, 1.778, 14.19], [5.738, 10.232, 6.408], [3.252, 7.383, 14.134], [3.776, 4.482, 13.37], [4.698, 1.382, 10.527], [6.43, 6.566, 7.636], [0.31, 5.745, 11.925], [1.25, 0.537, 7.521], [0.655, 1.933, 5.4], [3.642, 8.702, 6.846], [6.142, 5.999, 9.158], [6.439, 3.624, 12.246], [5.145, 6.904, 10.127], [10.06, 1.258, 9.175], [0.518, 6.682, 16.498], [0.728, 7.141, 8.037], [2.239, 1.857, 9.556], [9.621, 7.134, 5.49], [8.644, 1.46, 8.375], [10.139, 5.967, 7.794], [3.02, 0.403, 5.728], [3.802, 4.74, 11.8], [9.83, 1.672, 12.857], [7.784, 9.691, 12.162], [5.189, 10.05, 12.34], [9.655, 8.178, 11.301], [8.969, 5.025, 17.663], [0.461, 9.756, 5.295], [4.234, 7.158, 15.337], [0.999, 1.764, 8.557], [4.277, 6.223, 11.319], [2.16, 6.698, 7.384], [0.936, 7.198, 9.668], [7.722, 4.143, 11.396], [4.944, 6.432, 6.922], [1.363, 0.512, 5.904], [7.924, 2.618, 9.267], [10.259, 0.064, 12.725], [7.773, 0.113, 8.149], [3.428, 0.716, 9.743], [8.379, 9.39, 5.978], [5.133, 3.89, 11.321], [7.14, 9.61, 7.036], [4.124, 10.233, 6.785], [3.674, 7.267, 7.557], [3.64, 1.504, 13.022], [10.28, 2.947, 6.385], [0.516, 7.262, 11.231], [6.361, 8.905, 12.156], [9.302, 9.211, 12.512], [8.713, 3.135, 10.587], [0.462, 2.937, 12.696], [0.056, 8.493, 7.441], [9.87, 8.713, 5.989], [4.925, 1.184, 12.107], [2.326, 4.278, 11.218], [1.466, 8.007, 12.307], [6.326, 1.957, 12.526], [7.291, 8.701, 16.386], [9.36, 8.294, 13.893], [9.252, 5.818, 6.438], [8.962, 2.128, 6.923], [6.014, 8.111, 10.783], [0.73, 4.184, 11.578], [9.746, 4.379, 5.794], [3.961, 7.389, 9.152], [6.796, 8.162, 7.699], [7.65, 5.815, 6.843], [4.055, 0.388, 8.279], [0.745, 3.134, 7.701], [2.852, 10.045, 10.654], [5.495, 6.07, 20.824], [1.744, 4.544, 15.022], [2.993, 3.078, 14.558], [0.195, 2.473, 18.276], [5.494, 2.186, 22.297], [7.261, 7.688, 18.22], [3.744, 3.482, 21.927], [1.773, 0.123, 16.379], [1.995, 2.186, 22.3], [7.246, 8.733, 21.925], [0.245, -0.297, 20.539], [7.244, 2.232, 20.343], [0.065, 1.25, 16.791], [5.497, 7.438, 22.295], [5.494, -0.622, 22.349], [1.997, 6.4, 18.694], [3.742, 2.231, 20.342], [7.004, 2.132, 14.758], [3.745, 8.732, 21.925], [7.802, 5.848, 16.789], [7.242, 3.482, 21.927], [3.678, 2.283, 18.189], [4.441, 8.539, 16.203], [4.02, 3.51, 16.299], [3.745, -0.296, 20.535], [5.642, 0.709, 14.898], [8.992, 6.068, 20.825], [0.248, 7.482, 20.338], [9.225, 6.25, 18.705], [8.928, 1.186, 18.74], [0.245, 8.73, 21.926], [1.904, 1.162, 18.684], [3.746, 4.955, 20.538], [5.596, 8.842, 18.426], [7.273, 1.003, 16.67], [1.994, 6.068, 20.823], [8.51, 3.764, 18.541], [2.028, 3.566, 18.145], [5.611, 6.284, 15.356], [8.995, 7.437, 22.296], [8.994, -0.621, 22.354], [7.103, 2.325, 18.245], [9.002, 8.717, 18.474], [0.256, 9.14, 16.518], [0.245, 2.23, 20.345], [5.519, -0.213, 16.696], [0.436, 7.867, 18.155], [5.538, 4.818, 16.898], [6.874, 3.412, 16.388], [5.496, 0.819, 20.824], [3.746, 7.481, 20.34], [1.994, 4.628, 22.35], [5.494, 4.628, 22.352], [1.742, 5.117, 16.875], [1.994, 0.818, 20.827], [8.996, 2.187, 22.3], [2.242, 8.909, 18.034], [5.372, 3.564, 18.499], [8.991, 4.628, 22.353], [7.243, 4.954, 20.537], [10.306, 4.294, 17.082], [7.248, 7.483, 20.339], [1.994, 7.436, 22.294], [7.247, -0.294, 20.537], [1.995, 9.877, 22.352], [3.814, 7.738, 18.231], [0.244, 3.482, 21.929], [1.985, 9.609, 14.676], [5.588, 6.263, 18.479], [5.511, 1.015, 18.616], [8.996, 0.819, 20.828], [0.242, 4.954, 20.539], [3.732, 0.683, 16.899], [10.186, 3.811, 10.373], [1.878, 1.659, 15.177], [2.946, 9.567, 12.728], [9.004, -0.228, 16.991], [6.292, 7.919, 13.4], [8.893, 1.87, 11.568], [3.537, 6.288, 16.636], [7.586, 7.203, 14.826], [1.021, 7.743, 14.576]]}, "notes_on_the_results": {"known_limit": "Where our DFT code holds a lanthanide's 4f shell in the core, it uses pslibrary's PAW files with an added f projector. That projector was set by agreement with VASP, so a repeat in VASP isn't wholly independent. "}, "run_times": ["melt and quench of 2 cells with the learned potential PET-MAD, 64 runs (154 atoms): 1,901 to 5,498 s each on 4 vCPUs (AMD EPYC, Intel Xeon).", "r²SCAN relaxation in our DFT code, 128 runs (154 atoms): 103 to 530 s each on 16 vCPUs (AMD EPYC, Intel Xeon).", "HSE06 single point in our DFT code, 4 runs (154 atoms): 610 to 1,066 s each on 16 vCPUs (AMD EPYC, Intel Xeon)."]}